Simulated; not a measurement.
{"formula": "BaBe2N2", "space_group": "I4/mcm", "property": "electronic permittivity and Born charges", "method": {"name": "HSE06 perturbation theory, with the ions held, on the structure from r²SCAN", "program": "dft", "known_error": "In our tests of HSE06 on 19 crystals without moments, the electronic permittivity was typically 2% from the measured one, and at worst 35% too low."}, "notes": ["The indices and the reflectance, at normal incidence, hold well below the gap and above the vibrations, and the polarisability is by Clausius and Mossotti's relation. A single permittivity is a mean over directions, and the single index and the reflectance follow from the mean electronic permittivity. The principal indices are listed lowest first, and the birefringence is their spread.", "Tensors have x along a and y in the plane of a and b, and a Born tensor is that of the atom at its site's listed position, with a row for each direction of the field.", "The structure's stability wasn't tested in HSE06.", "The remaining notes are on the crystal's structure and ground state.", "The gap in r²SCAN is typically 20 to 30% too narrow, by our tests."], "values": {"electronic_permittivity": 4.81, "refractive_index": 2.19, "principal_refractive_indices": [2.173, 2.173, 2.236], "birefringence": 0.063, "reflectance_below_the_gap": 0.14, "electronic_polarisability_Å3_per_formula_unit": 8.98, "electronic_permittivity_tensor": [[4.72, 0, 0], [0, 4.72, 0], [0, 0, 5.0]], "born_charges_e": [{"site": "Ba", "mean": 2.6, "tensor": [[2.13, 0, 0], [0, 2.13, 0], [0, 0, 3.53]]}, {"site": "Be", "mean": 1.47, "tensor": [[2.05, 0.15, 0], [0.15, 2.05, 0], [0, 0, 0.3]]}, {"site": "N", "mean": -2.77, "tensor": [[-3.12, -0.41, 0], [-0.41, -3.12, 0], [0, 0, -2.07]]}]}, "structure": {"cell": {"a": 5.645, "c": 8.434}, "sites": [["Ba", "4a", 0, 0, 0.25], ["Be", "8h", 0.1283, 0.6283, 0], ["N", "8h", 0.3337, 0.8337, 0]], "relaxed_in": "r²SCAN", "starting_structure": "a calculated one from the Materials Project"}, "ground_state": {"method": "r²SCAN", "program": "dft", "energy_above_hull_meV_per_atom": 0, "magnetic_order": "none"}, "run_times": {"this_property": ["HSE06 single point (10 atoms, 75 k-points): 7 s on 16 vCPUs (AMD EPYC).", "HSE06 DFPT permittivity and Born charges with their ground state (10 atoms, 75 k-points, further k-points of its own for the field's response): 44 s on 16 vCPUs (AMD EPYC).", "Together these used 14 vCPU-minutes."]}}